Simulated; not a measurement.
{"formula": "InAl3Te4", "space_group": "P6_3mc", "property": "Seebeck coefficient against doping and temperature", "of": {"carriers": "electrons"}, "method": {"name": "Boltzmann equation at a constant relaxation time, on r²SCAN's bands with spin–orbit coupling and without rVV10", "program": "The DFT code and BoltzTraP2 26.3.1", "known_error": "In our only tests with gaps over 1 eV in r²SCAN, on three oxides and TiCoSb, whose gaps reach 2.2 eV, it fell short of all 14 measured coefficients, typically by a third. Our checks add no k-points between the lines that a note describes, so a value can occasionally be off by several times what they show, above all where many bands cross near an edge, as in a supercell."}, "notes": ["Each mass is that of one parabolic band with as many electrons and the same conductivity or Seebeck coefficient. Those are of the electrons alone, and count the undoped crystal's own among them.", "The values without an axis are for grains of all orientations side by side.", "While one sign of carrier conducts, the coefficient depends on how the relaxation time changes with energy, and not on its length. The second set of values has scattering in proportion to the density of states, which in doped crystals missed measurements by more, nearly always falling short, and sometimes had the wrong sign.", "Doping only moves the Fermi level in the static crystal's bands, which is crude at 10²¹ per cm³. Phonon drag and polarons are left out, and whether the crystal can be so doped or so heated isn't calculated.", "The remaining notes are on the crystal's structure and ground state.", "Without spin–orbit coupling, a narrow gap in r²SCAN+rVV10 of a compound of Sb, Te, Hg or Tl can be too wide as well as too narrow."], "caution": "Some of these results are doubtful; see the notes after them.", "structure": {"cell": {"a": 4.131, "c": 34.981}, "sites": [["In", "2a", 0, 0, 0], ["Al", "2a", 0, 0, 0.0758], ["Al", "2b", "1/3", "2/3", 0.2494], ["Al", "2b", "1/3", "2/3", 0.3227], ["Te", "2a", 0, 0, 0.2138], ["Te", "2a", 0, 0, 0.3581], ["Te", "2b", "1/3", "2/3", 0.1113], ["Te", "2b", "1/3", "2/3", 0.9576]], "relaxed_in": "r²SCAN+rVV10", "starting_structure": "a calculated one, made by putting other elements into a structure from the Materials Project or the Crystallography Open Database and relaxing it with the learned potential PET-OMat"}, "values": {"net_doping_per_cm3": [1e+18, 1e+19, 1e+20, 1e+21], "seebeck_coefficient_microvolt_per_K": {"300 K": [-535, -339, -160, -56], "600 K": [-639, -441, -250, -96], "900 K": [-637, -497, -303, -126]}, "seebeck_coefficient_with_scattering_by_density_of_states_microvolt_per_K": {"300 K": [-481, -285, -115, -36], "600 K": [-576, -378, -190, -59], "900 K": [-419, -432, -242, -81]}, "seebeck_coefficient_by_axis_microvolt_per_K": {"a": {"300 K": [-547, -350, -167, -56], "600 K": [-645, -447, -255, -97], "900 K": [-675, -502, -306, -128]}, "c": {"300 K": [null, null, null, null], "600 K": [null, null, null, null], "900 K": [null, null, null, null]}}, "conductivity_over_relaxation_time_1e18_per_ohm_m_s": {"300 K": [0.06, 0.59, 5.7, 50], "600 K": [0.054, 0.54, 5.3, 48], "900 K": [0.054, 0.5, 5.0, 45]}, "conductivity_over_relaxation_time_by_axis_1e18_per_ohm_m_s": {"a": {"300 K": [0.076, 0.76, 7.7, 71], "600 K": [0.074, 0.74, 7.4, 69], "900 K": [0.075, 0.71, 7.0, 65]}, "c": {"300 K": [null, null, null, null], "600 K": [null, null, null, null], "900 K": [null, null, null, null]}}, "undoped_seebeck_coefficient_microvolt_per_K": {"600 K": null, "900 K": null}, "undoped_seebeck_coefficient_with_scattering_by_density_of_states_microvolt_per_K": {"600 K": 593, "900 K": 385}, "undoped_seebeck_coefficient_by_axis_microvolt_per_K": {"a": {"600 K": -567, "900 K": -404}, "c": {"600 K": null, "900 K": null}}, "undoped_conductivity_over_relaxation_time_1e18_per_ohm_m_s": {"600 K": 0.00046, "900 K": 0.02}, "undoped_conductivity_over_relaxation_time_by_axis_1e18_per_ohm_m_s": {"a": {"600 K": 0.0004, "900 K": 0.02}, "c": {"600 K": null, "900 K": null}}, "undoped_carriers_of_each_sign_per_cm3": {"600 K": 4000000000000000.0, "900 K": 2e+17}, "fermi_level_above_the_conduction_band_bottom_eV": {"300 K": [-0.1, -0.04, 0.04, 0.21], "600 K": [-0.25, -0.13, 0.0, 0.2], "900 K": [-0.43, -0.25, -0.07, 0.18]}, "conductivity_mass_in_electron_masses": {"300 K": [0.47, 0.48, 0.5, 0.56], "600 K": [0.52, 0.52, 0.53, 0.59], "900 K": [0.56, 0.56, 0.57, 0.62]}, "seebeck_mass_in_electron_masses": {"300 K": [1.4, 1.4, 1.4, 1.9], "600 K": [1.5, 1.5, 1.6, 1.7], "900 K": [1.6, 1.6, 1.6, 1.6]}, "highest_power_factor_over_relaxation_time_1e10_W_per_m_K2_s": {"300 K": 17, "600 K": 48, "900 K": 75}, "doping_at_that_power_factor_per_cm3": {"300 K": 7e+20, "600 K": 6e+20, "900 K": 7e+20}, "seebeck_coefficient_at_that_power_factor_microvolt_per_K": {"300 K": -68, "600 K": -128, "900 K": -157}, "with_a_coefficient_of_at_least_100_microvolt_per_K": {"highest_power_factor_over_relaxation_time_1e10_W_per_m_K2_s": {"300 K": 15}, "doping_at_that_power_factor_per_cm3": {"300 K": 2e+20}, "seebeck_coefficient_at_that_power_factor_microvolt_per_K": {"300 K": -121}}, "gap_of_these_bands_eV": 1.0}, "ground_state": {"method": "r²SCAN+rVV10", "program": "dft", "energy_above_hull_meV_per_atom": 15, "magnetic_order": "none"}, "notes_on_the_results": {"notes": ["The undoped crystal's own electrons and holes change the coefficient by 10 μV/K or more up to 10¹⁸ per cm³ at 900 K, and the second set's often at heavier doping and lower temperature too. Those values hang on the gap, and on giving electrons and holes the same relaxation time. r²SCAN usually makes a gap too narrow. HSE06 gives these bands a gap of 1.27 eV.", "The bands have a gap of 1.00 eV, against a gap of 1.10 eV without spin–orbit coupling.", "The sums count the calculated bands' states within 1.2 eV of the band edges, with BoltzTraP2's limit on the Fermi function's argument (fd._FD_XMAX) set to 60. For the second set, our script finds the mean squared velocity at each energy in bins of 0.005 meV, on up to eight randomly shifted k-meshes.", "BoltzTraP2 interpolated the bands from 229 k-points that symmetry leaves distinct, and misses further points near the edges by about 4 meV. The crystal's lattice planes lie up to 35.0 Å apart, so each k-point near a band edge was put on a line of 16 across the zone, at right angles to those planes. As a check, the sums were repeated with lines of half as many, and with a Fourier series that is smoother from one line to the next, each time with other random shifts. That changes the given tables of Seebeck coefficients and conductivities by 5% or less, with a coefficient's size taken as at least 86 μV/K and at most 500. Any that it changes by over 5%, or doesn't give, is null, as is an axis's coefficient wherever its conductivity is. So is any mass or power factor that rests on one, or itself changes by over 10%, or whose best doping isn't settled.", "The undoped values hang on the gap, and the coefficient above all on the assumption that electrons and holes have the same relaxation time. At 600 K they hold only for a perfect crystal, since a real one's defects can outnumber so few carriers. At 300 K so few carriers cross the gap that they aren't given.", "The highest power factor is sought among the dopings of 10¹⁷ to 10²¹ per cm³ that give the coefficient the carriers' own sign, and leave the Fermi level within 0.5 eV of the gap. At 300 K its coefficient is under 100 μV/K in size, so the carriers' own conduction of heat would leave a poor thermoelectric."]}, "run_times": {"this_property": ["r²SCAN single point, 2 runs (16 atoms): 15 s (36 k-points) and 34 s (162 k-points) on 4 vCPUs (AMD EPYC).", "r²SCAN single point with band energies (16 atoms, 36 k-points, bands at 33 k-points): 12 s on 16 vCPUs (AMD EPYC).", "r²SCAN single point with band energies (16 atoms, 36 k-points, bands at 12 k-points): 22 s on 4 vCPUs (AMD EPYC).", "r²SCAN+SOC single point with band energies, 3 runs (16 atoms, 36 k-points): from 30 s (bands at 13 k-points) to 2.9 min (bands at 74 k-points) on 16 vCPUs (Intel Xeon), summing to 4.2 min.", "r²SCAN+SOC single point with band energies (16 atoms, 36 k-points, bands at 164 k-points): 9.3 min on 16 vCPUs (Intel Xeon).", "BoltzTraP2, band interpolation and Boltzmann transport, 3 runs (16 atoms, 34 bands): from 23 s (129 irreducible k-points) to 2.0 min (229 irreducible k-points) on 4 vCPUs (AMD EPYC), summing to 4.1 min.", "Together these used 4.0 vCPU-hours."]}}